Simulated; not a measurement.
{"formula": "Fr2NaScF6", "space_group": "Fm-3m", "property": "spin–orbit splittings at the band edges", "method": {"name": "r²SCAN with spin–orbit coupling", "program": "dft", "known_error": "In our tests on 11 semiconductors with no atom heavier than tellurium, r²SCAN's split-off energies were typically 5% under the measured ones (in Carrier and Wei, arXiv:cond-mat/0403409), while its gaps are usually too narrow, and its spin splittings have had only one test against measurement (Sakano et al., arXiv:1205.3005)."}, "notes": ["The bands, and so the gap, were made self-consistent with spin–orbit coupling, with no atom moved.", "The crystal has an inversion, which with time reversal keeps every level twofold, so no band's spins are split.", "The remaining notes are on the crystal's structure and ground state.", "Nearly all the compounds of Fr from which the hull is built are copies of like elements' compounds, so a missing competing phase is likelier than usual.", "The gap of a halide in r²SCAN is typically 25 to 35% too narrow, by our tests.", "With spin–orbit coupling a gap in r²SCAN is usually too narrow, so it needn't be nearer the real one than the gap without."], "structure": {"cell": {"a": 8.962}, "sites": [["Fr", "8c", 0.25, 0.25, 0.25], ["Na", "4a", 0, 0, 0], ["Sc", "4b", 0.5, 0.5, 0.5], ["F", "24e", 0.2725, 0, 0]], "relaxed_in": "r²SCAN", "starting_structure": "a guess, made by putting other elements into another crystal's structure, with its cell estimated from like compounds, by learned potentials and a fit to DFT's volumes"}, "values": {"r²SCAN_gap_without_the_coupling_eV": 7.48, "r²SCAN_gap_with_the_coupling_eV": 7.05, "valence_top_at": "Γ", "conduction_bottom_at": "Γ", "valence_spin_splitting_meV": 0, "valence_spin_splitting_coefficient_α_eV_Å": 0, "conduction_spin_splitting_meV": 0, "conduction_spin_splitting_coefficient_α_eV_Å": 0}, "ground_state": {"method": "r²SCAN", "program": "dft", "energy_above_hull_meV_per_atom": 0, "magnetic_order": "none"}, "notes_on_the_results": {"notes": ["Without the coupling, the conduction edge at Γ is a threefold level. With it, the second pair of levels there lies under 1 meV higher than the first, and the third 26 meV higher. The closest fit to one threefold level has a split-off energy of 26 meV, with the reverse of the coupling's sign in p orbitals. That doesn't count as a value, since without the coupling another level lies only 206 meV beyond it, and may be among those pairs.", "Without the coupling, the valence edge isn't a threefold level that lies clear of the other bands, so it gets no split-off energy."]}, "run_times": {"this_property": ["r²SCAN+SOC single point with band energies (10 atoms, 4×4×4 k-mesh, with a search for the band edges over many further k-points): 19 s on 16 vCPUs (AMD EPYC)."]}}